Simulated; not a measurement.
{"formula": "InGaO3", "space_group": "P6_3/mmc", "property": "lattice thermal conductivity", "of": {"temperature_K": 600}, "method": {"name": "the phonons' Boltzmann equation with three-phonon, four-phonon and isotope scattering, and wave-like tunnelling between branches, on forces from r²SCAN", "program": "The DFT code, phono3py 4.13 and FourPhonon 1.3, with our own scripts for the force constants", "known_error": "In our test of r²SCAN near 300 K on 44 crystals that are bonded in three dimensions, it lay typically 13% above single crystals' measured values and 50% above polycrystals', and one in ten was off by a factor of 2."}, "notes": ["The crystal is taken as perfectly ordered, and any mixing of its elements on one kind of site, as in a solid solution, would usually lower the conductivity, and greatly if their masses differ widely.", "The conductivity is a mean over directions, for the perfect lattice as it is at 0 K, whether or not that survives to this temperature.", "The force constants were fitted to the forces in 68 randomly displaced supercells, with Born charges found by perturbation theory with r²SCAN.", "The strongest bonds set the cubic forces' share, which says little of a loosely held atom.", "The carriers' medians are weighted by the heat that each mode carries, and that of the free path needn't be the product of the other two. These medians follow whichever modes still carry the heat, so more scattering can raise them.", "Branches are counted from the lowest at each wavevector.", "The phonons' mesh has 1,125 wavevectors, and a listed mode's share of the heat is that of all its equivalent wavevectors together. The modes nearest Γ also stand for the longer waves that the mesh misses, so their shares, and those of the lowest frequencies, depend on the mesh.", "Tunnelling between branches is in the conductivity, and is left out of the shares of the heat and of the medians. Tunnelling isn't calculated again for any figure in grains, with one isotope or without four-phonon scattering.", "The grains' walls are taken to scatter every phonon.", "Wavevectors q are in the reciprocal axes of the conventional cell.", "The remaining notes are on the crystal's structure and ground state.", "The gap of an oxide of Zn, Cd, In or tetravalent Sn in r²SCAN is often half the real one."], "structure": {"cell": {"a": 3.321, "c": 12.046}, "sites": [["In", "2a", 0, 0, 0], ["Ga", "2c", "1/3", "2/3", 0.25], ["O", "2b", 0, 0, 0.25], ["O", "4f", "1/3", "2/3", 0.0875]], "relaxed_in": "r²SCAN", "starting_structure": "a measured one from the Crystallography Open Database"}, "values": {"conductivity_W_per_m_K": 10, "conductivity_by_axis_W_per_m_K": {"a": 11, "b": 11, "c": 10}, "isotopically_pure_conductivity_W_per_m_K": 10, "conductivity_in_100_nm_grains_W_per_m_K": 6.6, "lattice_thermal_diffusivity_mm2_per_s": 3.1, "isochoric_heat_capacity_MJ_per_m3_K": 3.35, "heat_carriers": {"median_free_path_nm": 41, "median_speed_km_per_s": 3.4, "median_lifetime_ps": 10, "percent_of_heat_capacity_that_carries_half_the_heat": 0.7}, "frequency_below_which_heat_is_carried_cm-1": {"50%": 68, "90%": 210}, "percent_of_heat_by_frequency_cm-1": {"0 to 50": 30, "50 to 100": 35, "100 to 150": 15, "150 to 200": 9, "200 to 250": 5, "250 to 300": 2, "over 300": 4}, "percent_of_heat_by_branch": {"1": 25, "2": 17, "3": 22, "4": 7, "5": 7, "6": 3, "7 to 30": 19}, "modes_that_carry_the_most_heat": [{"branch": 3, "at": "q = (1/15, 0, 0)", "equivalent_wavevectors": 6, "frequency_cm-1": 52, "speed_km_per_s": 6.6, "lifetime_ps": 42, "percent_of_heat": 6.9}, {"branch": 3, "at": "q = (1/15, 0, 1/5)", "equivalent_wavevectors": 12, "frequency_cm-1": 65, "speed_km_per_s": 6.6, "lifetime_ps": 20, "percent_of_heat": 5.3}, {"branch": 1, "at": "q = (1/15, 0, 0)", "equivalent_wavevectors": 6, "frequency_cm-1": 24, "speed_km_per_s": 3.1, "lifetime_ps": 140, "percent_of_heat": 5.1}, {"branch": 1, "at": "q = (1/15, 0, 1/5)", "equivalent_wavevectors": 12, "frequency_cm-1": 32, "speed_km_per_s": 3.4, "lifetime_ps": 65, "percent_of_heat": 4.7}, {"branch": 2, "at": "q = (1/15, 0, 0)", "equivalent_wavevectors": 6, "frequency_cm-1": 30, "speed_km_per_s": 3.6, "lifetime_ps": 62, "percent_of_heat": 3.2}, {"branch": 2, "at": "q = (1/15, 0, 1/5)", "equivalent_wavevectors": 12, "frequency_cm-1": 33, "speed_km_per_s": 3.4, "lifetime_ps": 41, "percent_of_heat": 2.9}, {"branch": 3, "at": "q = (0, 0, 1/5)", "equivalent_wavevectors": 2, "frequency_cm-1": 37, "speed_km_per_s": 6.6, "lifetime_ps": 53, "percent_of_heat": 2.1}, {"branch": 1, "at": "q = (1/15, 1/15, 1/5)", "equivalent_wavevectors": 12, "frequency_cm-1": 48, "speed_km_per_s": 3.4, "lifetime_ps": 34, "percent_of_heat": 1.9}], "heat_capacity_weighted_anharmonic_linewidth_percent_of_frequency": 3.5, "cubic_forces_at_classical_thermal_displacements_percent_of_harmonic": 23, "four_phonon_percent_of_heat_carrying_phonons_scattering": 7, "tunnelling_percent_of_conductivity": 5}, "ground_state": {"method": "r²SCAN", "program": "dft", "energy_above_hull_meV_per_atom": 0, "magnetic_order": "none"}, "notes_on_the_results": {"notes": ["The conductivity would be 8% higher without four-phonon scattering, and 1% higher in the relaxation-time approximation.", "Our own correction for the longest sound waves, which phono3py's mesh samples poorly, gives 13% of the conductivity.", "A separate calculation of its harmonic spectrum, by frozen waves, found no imaginary mode at its own wavevectors."]}, "run_times": {"this_property": ["Drawing of randomly displaced supercells: 1 s on 4 vCPUs (AMD EPYC).", "r²SCAN single point, 70 runs: from 7 s (30 atoms, 9 k-points) to 40 s (50 atoms, 6 k-points) on 4 vCPUs, summing to 20 min.", "r²SCAN single point, 2 runs (50 atoms, 12 k-points): 9 to 12 s each on 16 vCPUs (AMD EPYC).", "r²SCAN DFPT permittivity and Born charges with their ground state (10 atoms, 192 k-points, 256-point k-mesh for the field's response in a reduced basis): 36 s on 16 vCPUs (AMD EPYC).", "phono3py and FourPhonon, phonon Boltzmann transport with three-phonon scattering and randomly sampled four-phonon processes, after a fit of force constants to given forces (10 atoms, 1,125 three-phonon q-points): 3.6 min on 16 vCPUs (Intel Xeon).", "Together these used 2.5 vCPU-hours."]}}